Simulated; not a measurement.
{"formula": "Ba10CuRu4O20", "space_group": "I4/m", "property": "Bader charges", "method": {"name": "r²SCAN+U (U = 3 eV on Cu), with Bader's analysis of the density", "program": "our DFT code", "known_error": "In our tests on over 100 crystals, our DFT code's and VASP's mean charges of an element differed by 0.01 e in the median, and by about 0.3 e at most, in perchlorates, where our DFT code's match a calculation with all the electrons."}, "notes": ["Sites are numbered by element in the order of the structure's list, and are given only where an element's atoms differ by 0.05 e or more.", "A Bader charge is not an oxidation state: in a salt it's usually smaller, and in an alloy it also counts how the atoms share the space.", "Our own script averages the atoms' charges, and gives any maximum of the density on a bond between two like atoms of a non-metal or metalloid to those atoms.", "The remaining notes are on the crystal's structure and ground state.", "r²SCAN+U can choose the wrong magnetic order, or give one to a crystal that really has none.", "Where Cu is beyond divalent, the gap and the moments can be false: r²SCAN with a U gave both to LaCuO₃, whose films are paramagnetic metals (Wang et al., arXiv:2504.07369, 2025)."], "caution": "The crystal's structure or ground state is in some doubt; see the notes after the results.", "values": {"mean_charges_e": {"Ba": 1.55, "Cu": 1.22, "Ru": 1.91, "O": -1.22}, "charges_of_unlike_sites_e": {"O1": -1.16, "O2": -1.36, "O3": -1.15, "O4": -1.17, "O5": -1.26}, "mean_basin_volumes_Å3": {"Ba": 23.0, "Cu": 8.8, "Ru": 10.1, "O": 13.1}}, "structure": {"cell": {"a": 9.061, "c": 13.195}, "sites": [["Ba", "4e", 0, 0, 0.3542], ["Ba", "16i", 0.0977, 0.294, 0.1431], ["Cu", "2a", 0, 0, 0], ["Ru", "8h", 0.1999, 0.5974, 0], ["O", "4c", 0, 0.5, 0], ["O", "4e", 0, 0, 0.1512], ["O", "8h", 0.1062, 0.7855, 0], ["O", "8h", 0.3038, 0.3954, 0], ["O", "16i", 0.0954, 0.2989, 0.3481]], "relaxed_in": "r²SCAN+U (U = 3 eV on Cu)", "starting_structure": "a guess, made by putting other elements into another crystal's structure, and relaxing or resizing it with learned potentials"}, "ground_state": {"method": "r²SCAN+U", "program": "our DFT code", "energy_above_hull_meV_per_atom": 3, "magnetic_order": "antiferromagnetic"}, "notes_on_the_results": {"notes": ["The remaining notes are on the crystal's structure and ground state.", "The lowest calculated mixture of competing phases rests on the fitted energy of Cu, with which that metal's compounds are usually off by 0.1 eV for each of its atoms, and seldom by over 0.3. Alloys and other metal-rich compounds of Cu are left out in r²SCAN+U, and one of them might lower the mixture.", "In its magnetic order, a distortion strains the crystal by up to 0.4% and shifts atoms by up to 0.03 Å, which is averaged out in the structure that is given.", "The crystal has moments on Ru, which has no U, and in our tests on such compounds so narrow a gap in r²SCAN+U was typically a seventh of HSE06's.", "The ground state leaves out spin–orbit coupling, which is strong on Ru, and can change or remove the moments, and with them the order and any gap."]}, "run_times": {"this_property": ["Our DFT code, r²SCAN+U single point with Bader charges (70 atoms, 108 k-points, spin-polarised): 8.0 min on 32 vCPUs (Intel Xeon)."]}}